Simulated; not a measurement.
{"formula": "SrCa2Ag2Sn2", "space_group": "R-3m", "property": "band gap", "method": {"name": "HSE06, without phonons or spin–orbit coupling, but for the values that name the coupling", "program": "dft", "known_error": "In our tests HSE06 closed several narrow gaps, of up to 0.3 eV, and an optical one of 0.75 eV. A zero can also be false where the real crystal has a lower symmetry."}, "structure": {"cell": {"a": 4.923, "c": 28.589}, "sites": [["Sr", "3a", 0, 0, 0], ["Ca", "6c", 0, 0, 0.1284], ["Ag", "6c", 0, 0, 0.4092], ["Sn", "6c", 0, 0, 0.2521]], "relaxed_in": "r²SCAN", "starting_structure": "a calculated one from the Alexandria database"}, "values": {"band_gap_eV": 0.0, "band_gap_with_spin_orbit_eV": 0.0}, "ground_state": {"method": "r²SCAN", "program": "dft", "energy_above_hull_meV_per_atom": 30, "band_gap_eV": 0.0, "band_gap_with_spin_orbit_eV": 0.0, "magnetic_order": "none"}, "notes_on_the_results": {"notes": ["The valence and conduction bands overlap, by at least 0.18 eV.", "When HSE06 is made self-consistent with spin–orbit coupling, any gap is still under 0.05 eV."]}, "run_times": {"this_property": ["HSE06 single point with band energies (7 atoms, 100 k-points, bands at 3 k-points): 27 s on 16 vCPUs (AMD EPYC).", "HSE06+SOC single point with band energies (7 atoms, 100 k-points, bands at 2 k-points): 2.5 min on 32 vCPUs (AMD EPYC).", "Together these used 86 vCPU-minutes."]}}